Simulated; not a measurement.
{"formula": "HfZrFe2", "space_group": "P4/mmm", "property": "magnetocrystalline anisotropy and orbital moments", "method": {"name": "r²SCAN with spin–orbit coupling, in the projected form, by second variation, summed by tetrahedra, without the spins' canting", "program": "dft", "known_error": "On 20 ferromagnetic metals in our tests, given their measured structures and orders, it had the measured easy direction for 16 and the anisotropy constant within a factor of two for 10, but another order can reverse its sign. r²SCAN has no unique form for spins that can tilt. On 60 random magnets with small cells, in the DFT code but with smearing, older PAW data and coarser k-meshes, the spin–orbit part in its multicollinear form, which we trust less, differed from the projected form's by a median of 21%, and had the other sign for 6."}, "notes": ["In the calculated order, spins are opposed in all of the Fe–Fe pairs at 3.13 Å and in none at 3.18 Å. The real crystal's pattern can be another.", "With so heavy an element, second variation can be a third off a self-consistent result.", "The anisotropy is for 0 K, and includes the dipolar energy. We haven't tested the orbital moments against measurements.", "The remaining notes are on the crystal's structure and ground state.", "r²SCAN puts the magnetic metals Cr, Fe and Co too low in energy beside many of their compounds, so one that has been made can seem unstable, most of all where that element is among its competing phases.", "r²SCAN can give a metal moments that are too large, or that the real one lacks, and can choose the wrong order."], "values": {"anisotropy_constant_MJ_per_m3": 1.63, "anisotropy_energy_meV_per_magnetic_atom": 0.32, "easy_axis": "c", "direction_is_clear_of_the_k_point_error": true, "orbital_moments_μB": {"spins along c": {"Fe": 0.018}, "spins along a": {"Fe": 0.015}}}, "structure": {"cell": {"a": 4.49, "c": 3.128}, "sites": [["Hf", "1a", 0, 0, 0], ["Zr", "1c", 0.5, 0.5, 0], ["Fe", "2e", 0, 0.5, 0.5]], "relaxed_in": "r²SCAN", "starting_structure": "a calculated one from the Alexandria database"}, "ground_state": {"method": "r²SCAN", "program": "dft", "energy_above_hull_meV_per_atom": 117, "magnetic_order": "antiferromagnetic"}, "notes_on_the_results": {"notes": ["Spin–orbit coupling is added to the collinear state by second variation. In r²SCAN the spin moments within atomic spheres are Fe ±1.30 μB.", "The easy axis is c. Spins at right angles to it, along a, cost 0.322 meV per magnetic atom more, so K = 1.63 MJ/m³, to within about 0.06 from the k-points and how they are summed.", "In meV per magnetic atom, the energy along a less that along c is made of +0.311 from spin–orbit coupling in second variation with smearing, +0.022 from removing the smearing and −0.012 from the dipolar fields between the atoms (without a sample's shape). Half the change in each element's spin–orbit energy is Hf +0.243, Zr +0.035, Fe +0.041. That splits what two elements cause together equally between them, and would add up to the first part if second order were exact.", "Orbital moments are means over a site's atoms, projected on orthogonalised (Löwdin) atomic orbitals, in second variation, and positive where parallel to the atom's spin.", "The dipolar part is summed over the spin density of the run without spin–orbit coupling. It leaves out each atom's field on itself, taking an atom to be all the points that lie nearest to it. With touching spheres as the atoms, it would be −0.010 meV per magnetic atom, in place of −0.012.", "In its projected form, r²SCAN sees the spin density only along the direction that is being tested, so a tilt of the spins away from that direction has no exchange field. Symmetry lets the spins cant when they lie along some of these directions. The projected form leaves out the energy of that canting, which can exceed the whole anisotropy, and reverse its sign.", "The finest k-mesh has 3,456 points. The directions' energies are summed on it by tetrahedra, which have no smearing but converge more slowly with the k-mesh. The density, the spin and orbital moments and the elements' shares have a Gaussian smearing of 0.1 eV. The PAW data and the cutoff, of 561 eV, are the defaults of the DFT code."]}, "run_times": {"this_property": ["r²SCAN single point (8 atoms, 432 k-points, spin-polarised): 55 s on 4 vCPUs (Intel Xeon).", "NumPy and SciPy, dipolar sum over the spin density: 5 s on 4 vCPUs (Intel Xeon).", "r²SCAN single point with force-theorem magnetic anisotropy, continued from the converged state (8 atoms, 432 k-points, 3,456-point k-mesh for the non-self-consistent bands, spin-polarised): 7.6 min on 4 vCPUs (Intel Xeon).", "Together these used 34 vCPU-minutes."]}}